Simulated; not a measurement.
{"title": "A matched pair for the selective deposition of Ru: Ru(EtCp)₂, with no inhibitor, on Ru(0001) and on TiO₂", "precursor": "Ru(EtCp)₂ [bis(ethylcyclopentadienyl)ruthenium]", "co-reactant": "H₂ [hydrogen]", "series": ["Selective deposition: each precursor, with no inhibitor, on two surfaces. The first is bare Ru(0001), and the second is amorphous TiO₂ with 4.1 OH per nm²", "Selective deposition: Ru(EtCp)₂ [bis(ethylcyclopentadienyl)ruthenium], with no inhibitor, on two surfaces. The first is bare Ru(0001), and the second is each member in turn"], "method": "Plane-wave PAW DFT, on periodic slabs. Learned potentials quenched any glass and proposed the poses and paths, and r²SCAN+rVV10 refined the lowest, so it gives the structures, bond lengths and charges. The other functionals' energies are single points on those structures, with hybrids only where the slab has a gap. A lower pose or path may exist, and only a few sorts of first reaction were searched.", "known_errors": "Such calculations failed our test of whether they predict a measured selectivity. A kinetic rule, which we fixed beforehand, turned their energies into a call of growth on one surface, on the other, or with no selectivity. It was right for 22 of 50 published cases (44%), where always saying “no selectivity” is right for 25. Of the 25 selective cases it got 6 and had 3 backwards, and it called 9 of the other 25 selective. Where all the functionals agreed it was right for 19 of 38. On 24 further cases it got 11, as does that same guess. This tests the slabs, the energies and that rule together, and says nothing of any one energy's accuracy. The simpler comparisons of rates that are given here weren't tested themselves, and neither they nor the methods' agreement should be read as a forecast of whether or where a film grows. Each surface is one small, ideal patch, which is taken to stay as it is. A rate is that of the most reactive site that was found, however scarce, so a face with few such sites can seem as reactive as one with many. Steps, grain boundaries, dirt, later reactions, the precursor's decomposition in the gas and the growth of nuclei are left out, so a ratio of first steps' rates isn't a film's selectivity. This method's transition states missed our check against measurements: r²SCAN+rVV10 put 18 of 19, mostly of small molecules on silicon and metals, lower against the gas than experiments do, and was off by 0.38 eV on average (76% of their mean size, or 3.7 decades in a rate at 250 °C), and rev-vdW-DF2 by 0.30 eV (59%). A second check judged r²SCAN+rVV10's mean errors by pass marks that we fixed beforehand. Its measurements are mostly of small molecules, and its desorptions mostly of weakly bound ones, near 200 K. The 55 free-energy barriers to desorption from metals were 22% off, mostly too high, which passes, but is no better than guessing one value for all (rev-vdW-DF2 was 30% off, mostly too low, and misses). Without Au and Ag r²SCAN+rVV10's error is 32%, which would miss. The 31 on bare oxides and graphite were 18% off, which passes (rev-vdW-DF2 was 29% off, and misses). The 20 prefactors of desorption were 1.5 decades off, mostly too high, which only just passes, but is no better than guessing one value for all. The 16 free-energy barriers to a first reaction on metals were 26% off, mostly too low, which misses (rev-vdW-DF2 was 26% off, mostly too low, and misses). The 14 free-energy barriers to a layer's decomposition on metals were 51% off, mostly too high, which misses, and is no better than guessing one value for all (rev-vdW-DF2 was 50% off, and misses). The worst was four times too high, in a perfect layer that left its fragments no free site, and 3 more layers gave no value. The 10 chances that a precursor reacts at a collision were 4.2 decades off, too high in 8, which misses, and is no better than guessing one value for all (rev-vdW-DF2 was 4.0 decades off, too high in 8, and misses). About half of those references are our estimates from the dose that saturates a face, whereas the calculation is for its best site. The 12 chances that H₂ or CH₄ reacts at a collision with a metal were 1.6 decades off, too high in 12, which passes (rev-vdW-DF2 was 1.0 decades off, too high in 10, and passes). The 43 full layers' densities were 27% off, which misses. On metals the outcome was right for 42 of 43 molecules that react on heating, and 18 of 27 that leave whole, which misses. Another 5 of its slowest cases hadn't ended. No rate was checked for a precursor of Mo, Ru or Hf, on a native oxide, or for any precursor on a layer.", "definitions": "Energies are electronic ones, in eV, with no zero-point term. A binding energy, a top and a reaction energy count from the surface and the molecule apart, and are negative where they lie lower. A reaction's top is its highest saddle, or what stands in for one, and its products may lie higher still. Its barrier is that top above the whole molecule's bound state, as it's given. No barrier was searched between that state and the gas or a path's start, so the desorption barrier is taken as the binding's size. A reaction's values are those of the site where its path was followed, and its product may lie lower at another. A table of the fastest reaction's rates takes each method's own fastest at each temperature. A star marks what is bound to the surface, and ·H a molecule or ligand that has taken up a hydrogen.", "rates": {"about": "Rates are by transition-state theory, from each named method's energies on r²SCAN+rVV10's structures, with a value for each temperature. The spread is the range of the methods' logarithms. rev-vdW-DF2 and optB88-vdW are close kin, so their agreement shows little. Gases are ideal, with their translation, rigid rotation, symmetry number and spin. Calculated vibrations are r²SCAN+rVV10's harmonic ones, of the whole molecule and of the surface's light atoms that it engages. A small imaginary one counts as real, and any under 50 cm⁻¹ is raised to that. Estimated vibrations come from a rule of ours, which turns a gas's rigid motions into soft vibrations and is fitted to calculated ones, so their prefactors are only typical ones. On 919 calculated states, most of them outside that fit, it misses the free energy's thermal part by 12% on average (about 13-fold in a rate at 280 °C), and by far more with bulky ligands, so it's shifted to match a like calculated state where there is one. Where H₂ meets a precursor's fragment, the estimate for a top or an added product is instead the median of the like calculated ones, which misses those by 7% on average. Every site is taken to cover 0.2 nm², to match the calculated one, to ignore its neighbours and to trap each molecule that strikes it while it's empty. Desorption follows from that by detailed balance. “At once” marks a constant over kT/h, about 10¹³ s⁻¹, where this theory fails and no spread is given. A reaction's rate is how fast an unreacted site is converted for good, if that were its only reaction. A product can fall back until its by-product leaves, or until a further step uses it up, which is assumed to take a second. Only the time that a site spends unreacted is counted, so a rate can exceed that step's. An H atom that splits off an arriving molecule on a metal is assumed not to return. The rate includes the wait for a molecule, so it can't exceed the collisions, and methods that all reach that limit may still differ on the barrier. Tunnelling, other conformers and a weakly bound molecule's free gliding are left out, so the spread isn't the whole error. These are single steps on an ideal face, and not rates of growth.", "celsius": [150, 250, 350], "pressures_Pa": {"precursor": 10, "co-reactant": 100}}, "surfaces": {"Ru(0001)": {"is": "bare Ru(0001)", "work_function_eV": {"r²SCAN+rVV10": 5.15}}, "TiO₂": {"is": "amorphous TiO₂ with 4.1 OH per nm²", "note": "This is one patch of 1.5 nm² of one glass, whose sites differ from each other and from other patches'. It has a hollow about 5 Å deep. In r²SCAN+rVV10 its three water molecules gain 1.35, 1.05 and 0.44 eV in turn, so the last is too weakly bound to stay even in moist air, and the second would probably desorb in a hot, dry reactor.", "slab's_band_edges_from_the_vacuum_eV": {"r²SCAN+rVV10": {"highest_filled": -7.82, "lowest_empty": -4.6}, "HSE06-D3(BJ)": {"highest_filled": -8.55, "lowest_empty": -4.15}}}}, "precursor_on_the_clean_surfaces": {"Ru(0001)": {"cell": "1.01 nm², 64 atoms before the gas, 3×3 k-points and 510 eV", "doubts": ["Some of these results are doubtful; see the notes after them."], "whole_molecule": {"shortest_distances_Å": {"its Ru to the face's Ru": 2.56, "its C to the face's Ru": 2.14}, "its_most_stretched_bond": "Ru–C, by 114%", "bader_charge_of_the_bound_molecule_e": -0.38, "binding_energy_eV": {"r²SCAN+rVV10": -3.15, "rev-vdW-DF2": -2.7, "optB88-vdW": -2.62, "spread": "0.53 eV (17%)"}, "vibrations": "calculated", "desorption": {"log10_prefactor_per_second_at_250_C": 18.1, "log10_rate_constant_per_second": {"r²SCAN+rVV10": [-20.3, -13.0, -8.0], "rev-vdW-DF2": [-15.0, -8.6, -4.3], "optB88-vdW": [-14.0, -7.9, -3.7], "spread": [6.3, 5.1, 4.3]}}}, "fastest_reaction_by_r²SCAN+rVV10_at_250_C": {"equation": "Ru(EtCp)₂ → C₁₄H₁₇Ru* + H*, by C–H scission", "doubts": ["Its top is the highest structure on the lowest way through all that DFT's search calculated, and may be no true saddle.", "Some of these results are doubtful; see the notes after them."], "sort": "scission of one of its C–H bonds", "lengths_at_its_top_Å": {"C–H, parting": 1.44}, "bader_charge_of_the_gas's_atoms_at_its_end_e": -0.59, "barrier_eV": {"r²SCAN+rVV10": 0.21, "rev-vdW-DF2": 0.18, "optB88-vdW": 0.22, "spread": "0.04 eV (19%)"}, "reaction_energy_eV": {"r²SCAN+rVV10": -3.94, "rev-vdW-DF2": -3.44, "optB88-vdW": -3.31, "spread": "0.63 eV (16%)"}, "vibrations": "calculated", "log10_prefactor_per_second_at_250_C": 13.0, "notes_on_the_results": {"doubts": ["An approximate top stands in for its transition state, so its rate is rough.", "On its path the molecule comes near its periodic image, so the values include that contact."]}}, "log10_rate_of_the_fastest_reaction_per_site_per_second": {"r²SCAN+rVV10": [4.2, 4.1, 4.1], "rev-vdW-DF2": [4.2, 4.1, 4.1], "optB88-vdW": [4.2, 4.1, 4.1], "spread": [0.0, 0.0, 0.0]}, "other_reactions": [{"equation": "Ru(EtCp)₂ → Ru(EtCp)* + EtCp*", "no_result": "DFT followed it, but its top, its product or its rate was unsound, so its values are left out. As calculated it wasn't clearly faster than those that are given, though it might be."}], "notes_on_the_results": {"doubts": ["The bound molecule comes within 2.3 Å of its periodic image, so its energy includes that contact.", "The bound molecule has a bond far longer than in the gas (Ru–C, by 114%), so it's only loosely called whole. Its binding, and the barriers that count from it, are those of a molecule that has already opened or partly come apart."]}}}, "co_reactant_on_the_clean_surface": {"Ru(0001)": {"cell": "1.01 nm², 64 atoms before the gas, 3×3 k-points and 510 eV", "doubts": ["Some of these results are doubtful; see the notes after them."], "whole_molecule": {"shortest_distances_Å": {"its H to the face's Ru": 1.7}, "its_most_stretched_bond": "H–H, by 28%", "bader_charge_of_the_bound_molecule_e": -0.07, "binding_energy_eV": {"r²SCAN+rVV10": -0.68, "rev-vdW-DF2": -0.51, "optB88-vdW": -0.43, "spread": "0.25 eV (37%)"}, "vibrations": "calculated", "desorption": {"log10_prefactor_per_second_at_250_C": 14.7, "log10_rate_constant_per_second": {"r²SCAN+rVV10": [7.1, 8.5, 9.5], "rev-vdW-DF2": [9.1, 10.2, 10.9], "optB88-vdW": [10.1, 11.0, 11.6], "spread": [3.0, 2.5, 2.1]}}}, "fastest_reaction_by_r²SCAN+rVV10_at_250_C": {"equation": "H₂ → H* + H*", "doubts": ["Some of these results are doubtful; see the notes after them."], "sort": "scission of its H–H bond", "lengths_at_its_top_Å": {"H–H, parting": 1.17}, "bader_charge_of_the_gas's_atoms_at_its_end_e": -0.56, "barrier_eV": {"r²SCAN+rVV10": 0.02, "rev-vdW-DF2": 0.03, "optB88-vdW": 0.04, "spread": "0.02 eV"}, "top_eV": {"r²SCAN+rVV10": -0.66, "rev-vdW-DF2": -0.48, "optB88-vdW": -0.38, "spread": "0.28 eV (42%)"}, "reaction_energy_eV": {"r²SCAN+rVV10": -1.38, "rev-vdW-DF2": -1.17, "optB88-vdW": -1.04, "spread": "0.34 eV (25%)"}, "vibrations": "calculated", "notes_on_the_results": {"doubts": ["By r²SCAN+rVV10 at 250 °C its H could return within a second, so its rate holds only if that H is carried off."]}}, "log10_rate_of_the_fastest_reaction_per_site_per_second": {"r²SCAN+rVV10": [6.3, 6.2, 6.2], "rev-vdW-DF2": [6.3, 6.2, 6.2], "optB88-vdW": [6.3, 6.2, 6.2], "spread": [0.0, 0.0, 0.0]}, "notes_on_the_results": {"doubts": ["The bound molecule has a bond far longer than in the gas (H–H, by 28%), so it's only loosely called whole."]}}}, "co_reactant_on_what_the_precursor_leaves_at_250_C": {"TiO₂": {"the_fragment": "It's the product of O–H* + Ru(EtCp)₂ → O–Ru(EtCp)* + EtCpH. The fragment is taken as given. By r²SCAN+rVV10 at 250 °C and 10 Pa it forms at 10^-7.2 s⁻¹ for each site. An atom that is called the face's may be the fragment's.", "cell": "1.46 nm², 133 atoms before the gas, 1×1 k-points and 540 eV", "doubts": ["Some of these results are doubtful; see the notes after them."], "whole_molecule": {"shortest_distances_Å": {"its H to the face's Ru": 1.68}, "its_most_stretched_bond": "H–H, by 23%", "bader_charge_of_the_bound_molecule_e": -0.04, "binding_energy_eV": {"r²SCAN+rVV10": -0.34, "rev-vdW-DF2": -0.22, "optB88-vdW": -0.26, "HSE06-D3(BJ)": -0.43, "spread": "0.21 eV (62%)"}, "vibrations": "calculated", "desorption": {"log10_rate_constant_per_second": {"r²SCAN+rVV10": [12.6, "at once", "at once"], "rev-vdW-DF2": ["at once", "at once", "at once"], "optB88-vdW": ["at once", "at once", "at once"], "HSE06-D3(BJ)": [11.5, 12.3, 12.8]}}}, "fastest_reaction_by_r²SCAN+rVV10_at_250_C": {"equation": "Ru(EtCp)* + H₂ → RuH(EtCp)* + H*, with that H on an atom that held the fragment", "doubts": ["Some of these results are doubtful; see the notes after them."], "sort": "scission of its H–H bond across the fragment's bond to the face", "lengths_at_its_top_Å": {"H–H, parting": 1.04, "H–O, forming": 1.32, "Ru–H, forming": 1.71}, "bader_charge_of_the_gas's_atoms_at_its_end_e": 0.27, "barrier_eV": {"r²SCAN+rVV10": 0.64, "rev-vdW-DF2": 0.6, "optB88-vdW": 0.64, "HSE06-D3(BJ)": 0.61, "spread": "0.04 eV (6%)"}, "top_eV": {"r²SCAN+rVV10": 0.29, "rev-vdW-DF2": 0.38, "optB88-vdW": 0.38, "HSE06-D3(BJ)": 0.18, "spread": "0.20 eV (69%)"}, "reaction_energy_eV": {"r²SCAN+rVV10": -0.68, "rev-vdW-DF2": -0.51, "optB88-vdW": -0.54, "HSE06-D3(BJ)": -0.83, "spread": "0.32 eV (47%)"}, "vibrations": "calculated", "log10_prefactor_per_second_at_250_C": 13.0, "notes_on_the_results": {"doubts": ["By r²SCAN+rVV10 at 250 °C its product mostly falls back, so its rate rests on the assumed further step, and would be higher if that is quicker."]}}, "log10_rate_of_the_fastest_reaction_per_site_per_second": {"r²SCAN+rVV10": [-3.3, -4.5, -5.3], "rev-vdW-DF2": [-5.3, -6.1, -6.6], "optB88-vdW": [-4.9, -5.8, -6.4], "HSE06-D3(BJ)": [-1.4, -3.0, -4.0], "spread": [3.9, 3.1, 2.6]}, "other_reactions": [{"equation": "Ru(EtCp)* + H₂ → RuH* + EtCpH", "no_result": "DFT followed it, but its top, its product or its rate was unsound, so its values are left out. As calculated it wasn't clearly faster than those that are given, though it might be."}], "notes_on_the_results": {"doubts": ["The face has rearranged under the bound molecule, in that 1 of its Ru–O bonds parted. The binding includes that, and no barrier to it was searched for.", "The bound molecule has a bond far longer than in the gas (H–H, by 23%), so it's only loosely called whole."]}}}, "comparison": {"about": "These are calculated steps on ideal slabs, and no forecast of whether or where a film grows, even where the methods agree. A rule that we built on such steps called 22 of 50 published cases of selective deposition rightly (44%), where always saying “no selectivity” gets 25. What follows comes from the same states as the rates above. The precursor's uptake is how often an empty site gains it for at least a second. Where the bound molecule stays that long, every collision is assumed to count, less any that a calculated saddle before that state turns back. Otherwise it's the collisions times the chance of its likeliest reaction that leaves its central atom there. It has a range where a product can fall back or carry that atom off, or where the whole molecule, if it ignored its neighbours, would fill most sites but leaves within a second, as the further step that uses that state up takes a second or no time. Where r²SCAN+rVV10 has a by-product leave within that second, its calculated exit is the further step, and gives no range.", "log10_of_the_precursor's_uptake_on_Ru(0001)_over_that_on_TiO₂": {"r²SCAN+rVV10": ["0.0 to 13.8", 11.3, 9.8], "rev-vdW-DF2": [14.1, 11.6, 10.2], "optB88-vdW": ["0.0 to 10.8", 9.4, 8.0], "spread": [14.1, 2.2, 2.2]}, "at_250_C": "By r²SCAN+rVV10, on Ru(0001) the precursor binds by 3.2 eV and stays, and is assumed to be taken up at every collision, which is an upper limit, as any barrier on its way in is left out. On Ru(0001) its bound state already has a bond far longer than in the gas, and so is partly reacted. On TiO₂ the precursor is taken up by reacting (O–H* + Ru(EtCp)₂ → O–Ru(EtCp)* + EtCpH), at about 10^-7 s⁻¹. Its calculated uptake is at least tenfold faster on Ru(0001) by all 3 methods."}}